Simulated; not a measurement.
{"step": "HCl* → Cl* + H*", "covered_by": "F*, 12 in the cell, or 9.7 a nm²", "face": "tetragonal MoSi₂(112)", "about": "Part of a network of reactions for the thermal atomic layer deposition of MoSi2 on itself. The slab was cut from the crystal at rev-vdW-DF2's lattice (a = 3.215, c = 7.867 Å), and is 8.3 Å thick, with its lowest 57% of atoms held and Si outermost. In rev-vdW-DF2 it had the lowest surface energy of 19 endings of 9 low-index faces that aren't polar, each in its smallest cell, at chemical potentials midway between those of the film's equilibria with its two neighbouring solids. In rev-vdW-DF2's tests of this slab with Cl, CO and an adatom, a finer k-mesh than the energies' moved an energy of adsorption by up to 0.02 eV (1.8%), a wider cell (where the site was the same) by 0.03 eV (2.3%), and more held layers by 0.09 eV (7.4%), where the percentages are of those energies' mean size. Its outer atoms shift off their symmetric places, in patterns that lie within 0.02 eV a cell of one another. The film is taken to be this form of the crystal, though it may grow in another, or be amorphous.", "method": "Plane-wave PAW DFT in our DFT code. rev-vdW-DF2 made the structures and vibrations, from starts that learned potentials proposed, and r²SCAN+rVV10, optB88-vdW and RPBE are single points on those structures. optB88-vdW is close kin to rev-vdW-DF2, so their agreement shows little. RPBE has no dispersion, so it binds large fragments too weakly, to the slab and to each other. A star marks what is adsorbed. Energies are electronic, with no zero-point energy unless they say so. PET-MAD ran with D3 dispersion. The slab is Mo24Si60, with its lowest 48 atoms held, in a cell of 1.24 nm² by 25 Å, with a dipole correction. Its k-mesh is 2×2 shifted for structures and 3×3 for energies, which are extrapolated from a Gaussian smearing of 0.2 eV. Each energy had a search for lower electronic states. rev-vdW-DF2's also tested for a magnet, and the other methods have spin only where it found one. In a bond or a structure the slab's atoms are marked (s) and the layer's (l), and z is from the slab's highest atom under the layer alone. Atoms count as bonded within 1.22 times the sum of their covalent radii plus 0.1 Å, and hollows of different stacking aren't told apart. Wavenumbers are with the slab held still, so by the reduced mass the stretch of a bond to one of its atoms is too low, by up to about half where that atom is much the lighter. The layer is held still too, so the stretch of a heavy atom's bond to one of its light atoms can be several times too low. The layer's copies are spectators, and whatever the equation names is added to them. Every structure has that same count, which stay whole on the slab but are arranged anew, and its energy is taken against the layer alone, as its own search arranged it, which needn't be the lowest way. What is added can squeeze the spectators into the rest of a small cell, which can cost more than on a wide face at this coverage. Only a metal atom that is added, bare or in a complex, may bond to spectators, and not if one of its ligands is their like. Any other bond to one counts as another species, and so as another step. Whether such a layer would form, or last at a process's temperature, isn't tested here. Each reactant and product is at its lowest found, in a cell of its own with the whole layer.", "the_layer_alone_in_rev-vdW-DF2": {"copies_by_their_bonds": {"F to 1 Si": 8, "F to 1 Mo and 1 Si": 3, "F to 2 Si": 1}, "it_rebuilds_the_face": "It moves atoms of the slab by up to about 1.6 Å."}, "search": "The learned potential PET-MAD began 18 scans and 40 guesses with the bonds half made, tried tops in 96 further arrangements of the spectators, and refined the lowest. DFT tried 2 of its lowest paths, and a lower one may exist. Moves between sites, of the spectators too, are taken to be faster than the step.", "known_errors": ["Against 15 barriers of small molecules on Ru, Rh, Ir and NiAl, derived from measurements (three are those of functionals that match molecular beams, one of them RPBE), the mean absolute error was 0.41 eV (46% of the mean size) in rev-vdW-DF2, 0.50 (55%) in r²SCAN+rVV10, 0.35 (39%) in optB88-vdW and 0.16 (18%) in RPBE. On average rev-vdW-DF2 put the 7 from the gas 0.56 eV (77%) too low, the 5 splittings on the surface 0.29 eV (31%) too low and the 3 recombinations 0.28 eV (22%) too high. In rev-vdW-DF2, 29 differences between them of over 0.2 eV (0.87 on average) were 58% off, and 86% had the right sign. So rev-vdW-DF2 missed our pass mark (0.2 eV and 25%, with differences under 50% off and 85% right in sign). RPBE met it. Trends between faces are barely tested. No measured case had a halogen, a precursor or a large ligand, or was on Mo or a silicide.", "That check is of clean faces. Among spectators only two values were checked, water's binding among O on Ru and CO's barrier to burning among O on Rh (with 0.44 of a layer, against the measured 0.5), and the mean absolute error was 0.18 eV (20% of the mean size) in rev-vdW-DF2, 0.33 (37%) in r²SCAN+rVV10, 0.18 (21%) in optB88-vdW and 0.27 (30%) in RPBE. These are too few for a pass.", "A lower arrangement may exist. A fragment that is no step's reactant has seldom had such a start.", "Of 161 random states and tops on covered faces, a search twice as long from another seed found one lower by over 0.1 eV for 29 (18%), by 1.12 eV at most, and only a higher one for 25. It found one for 1 of the 2 that had none.", "In 14 random cases with no spin in the narrower cells, VASP's r²SCAN+rVV10 gave the saddles' heights over their two ends within 0.008 eV of this program's on average (1.0% of their mean size), and 0.04 eV at worst."], "outcome": "The top is a saddle that was converged on DFT's forces, with a negative curvature along its mode. DFT relaxations from its two sides gave the structures before and after it. Those could stop at 0.05 eV/Å, so either may be a shelf and no true minimum.", "top_above_the_reactants_eV": {"covered": {"rev-vdW-DF2": 0.57, "r²SCAN+rVV10": 0.6, "optB88-vdW": 0.64, "RPBE": 0.79, "range": "0.22 eV, 34% of their mean size (0.07 eV without RPBE)"}, "clean": {"rev-vdW-DF2": 0.21, "r²SCAN+rVV10": 0.24, "optB88-vdW": 0.25, "RPBE": 0.28}}, "top_above_the_free_molecule_eV": {"covered": {"rev-vdW-DF2": 0.27, "r²SCAN+rVV10": 0.26, "optB88-vdW": 0.28, "RPBE": 0.86, "range": "0.60 eV, 144% of their mean size (0.02 eV without RPBE)", "signs": "agree"}, "clean": {"rev-vdW-DF2": -0.06, "r²SCAN+rVV10": -0.05, "optB88-vdW": -0.05, "RPBE": 0.29}}, "top_above_the_products_eV": {"covered": {"rev-vdW-DF2": 1.11, "r²SCAN+rVV10": 1.18, "optB88-vdW": 1.29, "RPBE": 1.2, "range": "0.18 eV, 15% of their mean size (0.18 eV without RPBE)"}, "clean": {"rev-vdW-DF2": 1.96, "r²SCAN+rVV10": 2.19, "optB88-vdW": 2.05, "RPBE": 2.02}}, "reaction_energy_eV": {"covered": {"rev-vdW-DF2": -0.54, "r²SCAN+rVV10": -0.58, "optB88-vdW": -0.65, "RPBE": -0.42, "range": "0.23 eV, 42% of their mean size (0.11 eV without RPBE)", "signs": "agree"}, "clean": {"rev-vdW-DF2": -1.75, "r²SCAN+rVV10": -1.94, "optB88-vdW": -1.8, "RPBE": -1.74}}, "rise_of_the_top_from_the_clean_face_eV": {"rev-vdW-DF2": 0.33, "r²SCAN+rVV10": 0.31, "optB88-vdW": 0.33, "RPBE": 0.57, "range": "0.26 eV, 68% of their mean size (0.02 eV without RPBE)", "signs": "agree"}, "rates": {"about": "By transition-state theory, at kT/h over the highest in free energy of the top and the two sides, with no tunnelling, diffusion or count of equivalent paths. Where two fragments meet, a constant is per site, and is to be multiplied by both coverages. The adsorbate's atoms vibrate harmonically on a rigid slab, with imaginary modes and those under 50 cm⁻¹ raised to that, which understates the entropy of what is loosely bound. They leave out the layer's own vibrations and the entropy of its arrangements.", "°C": [200, 300, 400], "forward": {"rev-vdW-DF2_zero_point_change_to_the_top_eV": -0.11, "rev-vdW-DF2_prefactor_over_the_top_at_300_°C_per_s": "4.2e+11", "log10_rate_constant_per_s": {"rev-vdW-DF2": [6.7, 7.5, 8.2], "r²SCAN+rVV10": [6.4, 7.3, 7.9], "optB88-vdW": [6.0, 7.0, 7.7], "RPBE": [4.4, 5.7, 6.6], "range": [2.3, 1.8, 1.6], "range_without_RPBE": [0.7, 0.5, 0.5]}}, "backward": {"rev-vdW-DF2_zero_point_change_to_the_top_eV": -0.12, "rev-vdW-DF2_prefactor_over_the_top_at_300_°C_per_s": "7.3e+12", "log10_rate_constant_per_s": {"rev-vdW-DF2": [2.1, 4.1, 5.5], "r²SCAN+rVV10": [1.4, 3.5, 4.9], "optB88-vdW": [0.3, 2.6, 4.2], "RPBE": [1.2, 3.3, 4.8], "range": [1.8, 1.5, 1.3], "range_without_RPBE": [1.8, 1.5, 1.3]}}, "from_the_gas": {"about": "Of an ideal gas that is trapped at every collision, and then either leaves or takes this step, on 15 sites a nm². It assumes a free way to where the path begins, which may be a ready hole in the layer, so the real chance may be orders of magnitude lower.", "collisions_per_site_and_s_at_10_Pa": [13000.0, 12000.0, 11000.0], "log10_chance_per_collision_if_the_way_in_is_free": {"rev-vdW-DF2": [-4.8, -4.3, -4.0], "r²SCAN+rVV10": [-4.7, -4.2, -3.9], "optB88-vdW": [-4.9, -4.4, -4.0], "RPBE": [-11.1, -9.5, -8.4], "range": [6.4, 5.3, 4.5], "range_without_RPBE": [0.2, 0.2, 0.1]}}}, "in_rev-vdW-DF2": {"apart": {"HCl*": "no bond to the slab", "Cl*": "Cl to 1 Si", "H*": "H to 1 Si"}, "along_the_path": {"before": {"eV_against_the_top_on_the_structures_mesh": -0.56, "parting_Cl1–H2_Å": 1.3, "bonded": "no bond to the slab"}, "top": {"eV_against_the_top_on_the_structures_mesh": 0.0, "parting_Cl1–H2_Å": 1.58, "bonded": "Cl to 1 Si"}, "after": {"eV_against_the_top_on_the_structures_mesh": -1.1, "parting_Cl1–H2_Å": 3.25, "bonded": "Cl to 1 Si; H to 1 Mo"}}, "at_the_top": {"bonds_to_the_slab_Å": {"Cl1–Si(s)": [2.46]}, "own_bonds_Å": {"Cl1–H2": 1.58}, "bader_charge_e": -0.28, "bader_charges_e": {"Cl1": -0.41, "H2": 0.13}, "work_function_eV": {"the_layer_alone": 6.27, "with_it": 6.31}, "wavenumbers_cm-1": "912i 113 120 237 555 775", "to_the_nearest_spectators_Å": ["H2–F(l) 2.56", "Cl1–F(l) 3.04", "Cl1–F(l) 3.10"], "structure_Å": "Cl1 0.00 0.00 0.87; H2 0.40 -1.07 -0.22; Si(s) 0.37 0.82 -1.42; F(l) -0.15 -3.39 0.70; F(l) -2.49 -1.52 0.00; F(l) 3.09 0.01 0.70"}}, "doubts": ["The barrier to getting through the layer from the gas has no estimate here, and may be what limits this step."], "notes_on_the_results": {"doubts": ["HCl*, with the layer, moves an atom of the slab by about 1.59 Å, so it doesn't simply lie on the face as that was cut.", "Cl*, with the layer, moves an atom of the slab by about 1.58 Å, so it doesn't simply lie on the face as that was cut.", "H*, with the layer, moves an atom of the slab by about 1.58 Å, so it doesn't simply lie on the face as that was cut.", "The top, with the layer, moves an atom of the slab by about 1.59 Å, so it doesn't simply lie on the face as that was cut."]}, "run_times": ["a search for a fragment's layers with the learned potential PET-MAD (113 atoms): 2,383 s on 16 vCPUs (AMD EPYC).", "anneals by molecular dynamics, and relaxations with a learned potential, and not DFT (96 atoms): 78 s on one shared H100.", "relaxations with a learned potential, and not DFT (96 atoms): 2 s on one shared H100.", "rev-vdW-DF2 relaxation of a slab in our DFT code, 5 runs (96 atoms): 76 to 135 s each on 16 vCPUs (AMD EPYC, Intel Xeon).", "rev-vdW-DF2 single point on a slab in our DFT code, with a search for lower electronic states, 3 runs (96 to 98 atoms): 21 to 358 s each on 16 vCPUs (AMD EPYC, Intel Xeon).", "a search for a fragment's poses with the learned potential PET-MAD (86 atoms): 168 s on 16 vCPUs (AMD EPYC).", "a search for a step's saddles with the learned potential PET-MAD, 2 runs (86 to 98 atoms): 1,138 to 3,337 s each on 16 vCPUs (AMD EPYC, Intel Xeon).", "a search for a fragment's poses among spectators with the learned potential PET-MAD (98 atoms): 359 s on 16 vCPUs (AMD EPYC).", "rev-vdW-DF2 search for a saddle and its ends in our DFT code, with the learned potential PET-MAD choosing the steps (98 atoms): 769 s on 16 vCPUs (AMD EPYC).", "r²SCAN+rVV10 single point on a slab in our DFT code, with a search for lower electronic states, 2 runs (96 to 98 atoms): 116 to 117 s each on 16 vCPUs (AMD EPYC).", "optB88-vdW single point on a slab in our DFT code, with a search for lower electronic states, 2 runs (96 to 98 atoms): 35 to 81 s each on 16 vCPUs (AMD EPYC, Intel Xeon).", "RPBE single point on a slab in our DFT code, with a search for lower electronic states, 2 runs (96 to 98 atoms): 26 to 38 s each on 16 vCPUs (AMD EPYC).", "rev-vdW-DF2 force constants of an adsorbate by finite differences in our DFT code (98 atoms): 121 s on 16 vCPUs (AMD EPYC)."]}